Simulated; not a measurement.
{"formula": "BeO", "space_group": "P4_2/mnm", "property": "point defect", "of": {"defect": "Cl on O's site"}, "method": {"name": "r²SCAN supercell at one k-point, searched from several starting structures in PBEsol, corrected for its size, and set against HSE06's band edges", "program": "VASP 6.6.1, with our DFT code for the band edges and the permittivity, and pydefect 0.10.1 for the correction", "known_error": "Twenty donors' levels were 0.15 eV from measured ones on average, but the seven deeper than 0.1 eV were 0.4 off and the worst 1.4; formation energies were 0.5 eV off for Schottky and Frenkel pairs, nearly all in halides, and a like calculation of neutral oxygen vacancies was 0.8 eV off."}, "notes": ["Charges from +1 to −1 were calculated, in a supercell of 128 atoms whose images lie 10.7 Å apart. There, at one mean-value k-point, away from Γ, VASP relaxed nine defect structures with PBEsol, and then, with r²SCAN, the best at each charge that the defect held. A relaxation stops, often at its first step in the second functional, once it is predicted to gain under 4 meV more in the first or 8 meV in the second, and that gain is counted. One that runs out of steps may have up to 50 meV left. The size correction (after Kumagai and Oba) uses a static permittivity of 5.7 to 7.3 by axis.", "The remaining notes are on the crystal's structure and ground state.", "A real form can lie above another if it is made at high pressure or temperature. DFT can also misrank two forms, as r²SCAN puts rutile above anatase, and hcp Co above bcc.", "The gap in r²SCAN is typically 20 to 30% too narrow, by our tests."], "caution": "Some of these results are doubtful; see the notes after them.", "values": {"host_band_gap_eV": 9.14, "stable_charges": null, "transition_levels": [{"charges": "+1/0", "above_valence_band_eV": null, "below_conduction_band_eV": null}, {"charges": "0/-1", "above_valence_band_eV": null, "below_conduction_band_eV": null}], "formation_energy_with_fermi_level_at_valence_band_top_eV": {"+1": -1.88, "0": null, "-1": 14.13}, "formation_energy_with_fermi_level_in_mid_gap_eV": 2.69, "growth_for_these_energies": {"favours_the_defect": "most", "chemical_potentials_from_elements_at_0_K_eV": {"Cl": -2.48, "O": -5.92}, "in_equilibrium_with": ["elemental Be", "solid BeCl₂ from the Materials Project"]}, "unpaired_electrons": {"+1": 0, "0": 1, "-1": 0}}, "structure": {"cell": {"a": 4.604, "c": 2.683}, "sites": [["Be", "4f", 0.1733, 0.1733, 0], ["O", "4g", 0.1889, 0.8111, 0]], "relaxed_in": "r²SCAN", "starting_structure": "a calculated one from the Materials Project"}, "ground_state": {"method": "r²SCAN", "program": "our DFT code", "energy_above_hull_meV_per_atom": 15, "magnetic_order": "none"}, "notes_on_the_results": {"notes": ["Aligned by the mean electrostatic potential, HSE06's valence-band top lies 0.88 eV below r²SCAN's, and its conduction-band bottom 0.15 eV above r²SCAN's, whose gap is 8.10 eV with the supercell's settings. Unless it is said below, a deep level stays put while those edges move, so its depth changes by that edge's shift.", "The charges' crossing (+1/−1) lies 8.01 eV above the valence-band top.", "At a charge of +1, it has 4 Be at 1.94 to 2.07 Å, where O had 4 Be at 1.61 to 1.67 Å. At a charge of −1, it has 3 Be at 1.92 to 2.06 Å, where O had 4 Be at 1.61 to 1.67 Å (of which 1 Be is now 2.39 Å away), and 2 Be atoms have moved 0.6 to 0.7 Å off their sites. At a charge of 0 the defect has the localised electron. It is shared by two Be, which close from 3.07 to 2.29 Å and hold 33% and 18% of its orbital.", "The following capture's numbers are only for information, and aren't settled, since the energy of one of its two charges isn't. At a charge of 0 the defect can capture a hole from the valence-band top, which frees 7.54 eV. The atoms then move, by 2.2 amu^½ Å in mass-weighted distance, and give 2.98 eV to phonons, so the emission peaks at 4.57 eV. Of that relaxation, 0.38 eV is the correction for the cell's size, mostly for the ions' polarisation beyond it. The motion and its forces are only those within the cell. By the forces that set off that motion, the phonons' mean energy is 90 meV, and so the Huang–Rhys factor is 33. That makes the band 1.22 eV wide at half its height in the cold, and 1.26 eV at 300 K. The two states' parabolas cross 1.8 eV up, which is the classical barrier to capture without light. Any error in HSE06's gap passes into these energies.", "At a charge of 0 the electron is loosely trapped. In our tests such ones came out up to 1.1 eV deeper than in HSE06, so that charge's energy and levels aren't settled.", "These numbers aren't settled, and are only for information. The charges that came out stable are +1, 0 and −1. With the Fermi level at the valence-band top, the formation energy came out at 5.66 eV at a charge of 0. A localised carrier's energy is from an orbital of the distorted cell without it, and moves with its band edge from r²SCAN to HSE06. Counted from the valence-band top, the runs put the level (+1/0) at 7.54 eV and the level (0/−1) at 8.47 eV.", "Cl₂ and O₂ are taken as no richer than at 1000 K and 1 bar, and all else is at 0 K. With the Fermi level less than 1.88 eV above the valence-band top its energy is below zero, so it would form until it had pushed the Fermi level back.", "Only the nearest neighbours are listed, so longer bonds may be left out. HSE06 often makes so wide a gap too narrow, by a few tenths of an eV or, in the widest, by over 2 eV, so levels may lie further from one edge or both than is given, and one just inside the true gap may be missed. The edges' error also passes into the formation energies of charged states, and of those with a shallow or localised carrier.", "The remaining notes are on the crystal's structure and ground state.", "The crystal lies 15 meV per atom above another structure of this formula, a measured one (COD 9008861) in space group P6_3mc."]}, "run_times": {"this_property": ["Our DFT code, r²SCAN single point (8 atoms, 160 k-points): 4 s on 4 vCPUs (AMD EPYC).", "Our DFT code, HSE06 single point with band energies (8 atoms, 108 k-points, bands at 1 k-point): 7 s on 16 vCPUs (AMD EPYC).", "Our DFT code, r²SCAN single point with band energies (8 atoms, 539 k-points, bands at 4 k-points): 5 s on 4 vCPUs (AMD EPYC).", "Our DFT code, r²SCAN DFPT Γ-point phonons, permittivity and Born charges with their ground state (8 atoms, 160 k-points, further k-points of its own for the field's response): 12 s on 4 vCPUs (AMD EPYC).", "pydefect, finite-size charge corrections, 12 runs: 2 to 3 s each on 4 vCPUs, summing to 26 s.", "Its runs, timed or not, include those on the perfect crystal, and any on an element, but not those behind its hull of competing phases."]}}